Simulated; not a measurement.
{"formula": "Zr2Mo", "space_group": "Fd-3m", "property": "orbital make-up of the electronic states", "method": {"name": "r²SCAN, with Löwdin's projections of the states", "program": "our DFT code", "known_error": "In our tests on 61 crystals, our DFT code and VASP agreed within 0.05 eV on a centre and 1 point on a share nine times in ten, but another choice of orbitals often changes a share by 10 to 60% of itself, and typically moves a centre by 0.1 eV, or by 0.3 for an early metal's d and 0.7 for a metal's p."}, "notes": ["Our DFT code projects the states on free atoms' orbitals, made orthogonal by Löwdin's method, and our own script averages over energy, so counts and shares are approximate.", "A shell's centre is the mean energy of the middle 80% of its filled states, over all its element's atoms, and its marks are the means around their 10% and 90% points. Its count includes its share of the bonds, so a formally empty shell has one too.", "Energies are from the Fermi level, and states are counted down to −17 eV. A shell may have gaps between its marks, so its centre is a mean and needn't be a level. Weight in a distant band can pull a mark far out, and the centre too.", "Densities of states are of both spins, and are converged to about 5%, except beside narrow peaks and in dips. Those at the Fermi level are averaged over about 0.1 eV, so beside a steep edge they take in its tail.", "The rest of the states lies in shells that aren't named, such as most elements' outer s, or in no orbital, as between the atoms. Most metals' empty p shells aren't projected on, so their neighbours' counts and shares take in part of that weight."], "values": {"filled_shells": {"Zr 4d": {"electrons_per_atom": 3.0, "centre_eV": -1.61, "lower_mark_eV": -3.2, "upper_mark_eV": -0.4}, "Mo 4d": {"electrons_per_atom": 5.4, "centre_eV": -1.81, "lower_mark_eV": -3.3, "upper_mark_eV": -0.6}}, "states_at_the_fermi_level_per_eV_per_atom": 0.89, "mean_states_per_eV_per_atom_in_ranges_from_the_fermi_level": {"−1.5 to 0 eV": 1.37, "−0.3 to 0 eV": 0.99, "0 to 0.3 eV": 0.92, "0 to 1.5 eV": 1.01}, "shares_at_the_fermi_level_percent": {"Zr 4d": 52, "Mo 4d": 29, "the rest": 19}, "states_at_the_fermi_level_per_eV_per_atom_of_its_element": {"Zr 4d": 0.7, "Mo 4d": 0.78}}, "structure": {"origin_choice": 2, "cell": {"a": 12.543}, "sites": [["Zr", "16c", 0, 0, 0], ["Zr", "48f", 0.4351, 0.125, 0.125], ["Mo", "32e", 0.2105, 0.2105, 0.2105]], "relaxed_in": "r²SCAN", "starting_structure": "a calculated one from the Alexandria database"}, "ground_state": {"method": "r²SCAN", "program": "our DFT code", "energy_above_hull_meV_per_atom": 87, "magnetic_order": "none"}, "notes_on_the_results": {"notes": ["Within 1.5 eV of the Fermi level the density of states, per eV and atom and averaged over about 0.1 eV, is highest (2.44) at the lower end of that range. Within 1.5 eV of the Fermi level it is lowest (0.70) at +0.60 eV."]}, "run_times": {"this_property": ["Our DFT code, r²SCAN single point with density of states (24 atoms, 5×5×5 k-mesh, 9×9×9 k-mesh for the density of states): 57 s on 16 vCPUs (Intel Xeon)."]}}